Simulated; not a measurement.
{"formula": "CuBSe2", "space_group": "I-42d", "property": "band gap's change with temperature", "method": {"name": "the non-adiabatic theory of Allen, Heine and Cardona, with r²SCAN's electrons and harmonic phonons from displaced atoms in a supercell, and a learned potential's thermal expansion", "program": "VASP 6.6.1, with our DFT code for the Born charges, the electronic permittivity and the expansion's effect on the gap; UPET 0.3.1 for the learned potentials; phonopy 4.13.0 to test the phonons; and our own scripts for the force constants, the longest polar waves, Fröhlich's estimate and the expansion", "known_error": "In our tests on tetrahedral group IV, III–V and II–VI semiconductors, 12 slopes near 300 K were typically 12% off measurement, mostly too gentle, and 15 zero-point shifts 40% off (most against the values in Miglio et al., arXiv:2011.12765), mostly too large in size, but other crystals may err far more: in LiH the method missed nearly all of the gap's measured fall from 0 to 300 K."}, "notes": ["Each shift, and each change of the cell, is from the static crystal, whose atoms are at rest. A band edge's shift is positive upward in energy. The edges' wave vectors are the ground state's, and a real or warm crystal may order its valleys otherwise. Excitons, spin–orbit coupling and the phonons' anharmonicity are left out.", "The thermal expansion is by the quasi-harmonic approximation to first order, in the learned potential PET-OMAD, on a structure that the potential relaxed and DFT didn't. Its strains are put on the cell that is given, and DFT gives their effect on the gap.", "Such potentials' expansions are typically 10 to 20% off measurement, and sometimes far more, and they often err on which axis expands more.", "The phonons were calculated in one supercell, of 64 atoms and with one wave vector for its electrons, and interpolated to a mesh of 20×20×20, with a correction for longer polar waves.", "The real gap of some compounds of Cu widens with warming. If this is such a crystal, even the slope's sign may be wrong. After our tests, and with our DFT code, this method gave PbTe +0.03 meV/K in all and −0.08 at a fixed lattice, against a measured +0.3 to +0.5 (quoted in arXiv:1809.02643).", "Fröhlich's binding, αħω, is what the field of the polar phonons alone would give a carrier at its band edge, and is only for comparison. Its mass is the square of the mean of √m over directions and over the edge's bands, a polar phonon's energy from the edge.", "The gap at 300 K is the ground state's gap plus the shift, so it has that gap's error.", "The remaining notes are on the crystal's structure and ground state.", "r²SCAN puts Cu's and Ag's filled d levels too high, so such a compound's gap is typically 0.6 to 1.1 eV too narrow, and can close."], "values": {"slope_at_300_K_meV_per_K": -0.2, "zero_point_shift_meV": -65, "shift_at_300_K_meV": -103, "change_from_0_to_300_K_meV": -38, "band_gap_at_300_K_in_r²SCAN_eV": 1.61, "by_vibrations_at_a_fixed_lattice": {"slope_at_300_K_meV_per_K": -0.16, "zero_point_shift_meV": -74, "shift_at_300_K_meV": -98}, "by_thermal_expansion": {"slope_at_300_K_meV_per_K": -0.04, "zero_point_shift_meV": 9, "shift_at_300_K_meV": -5}, "valence_edge_at_a_fixed_lattice": {"at": "Γ", "slope_at_300_K_meV_per_K": -0.06, "zero_point_shift_meV": 7, "shift_at_300_K_meV": -10}, "conduction_edge_at_a_fixed_lattice": {"at": "Γ", "slope_at_300_K_meV_per_K": -0.22, "zero_point_shift_meV": -67, "shift_at_300_K_meV": -109}, "frohlich_coupling": {"hole": 0.15, "electron": 0.14}, "frohlich_binding_meV": {"hole": 7, "electron": 7}, "frohlich_mass_m_e": {"hole": 0.49, "electron": 0.44}, "mean_electronic_permittivity": 8.8, "mean_static_permittivity": 9.9, "mean_polar_phonon_meV": 49, "mean_phonon_meV": 32, "rms_displacement_along_one_axis_pm": {"B": {"0 K": 5.9, "300 K": 8.1}, "Cu": {"0 K": 4.8, "300 K": 10.3}, "Se": {"0 K": 3.7, "300 K": 7.4}}, "volume_change_in_a_learned_potential_percent": {"0 K": 0.72, "300 K": 1.16}, "axes_change_at_300_K_in_a_learned_potential_percent": {"a": 0.57, "c": 0.02}}, "structure": {"cell": {"a": 5.287, "c": 9.67}, "sites": [["Cu", "4a", 0, 0, 0], ["B", "4b", 0, 0, 0.5], ["Se", "8d", 0.2964, 0.25, 0.125]], "relaxed_in": "r²SCAN", "starting_structure": "a calculated one from the Materials Project"}, "ground_state": {"method": "r²SCAN", "program": "our DFT code", "energy_above_hull_meV_per_atom": 42, "band_gap_eV": 1.71, "magnetic_order": "none"}, "notes_on_the_results": {"notes": ["A second learned potential, PET-MAD, gives its own expansion, likewise of a structure that it relaxed, which moves the gap by +13 meV at 0 K and +12 meV at 300 K, with a slope of +0.009 meV/K.", "Halving that mesh moves the shifts at 0 and 300 K by 1 and 0 meV, and the slope by 0.01 meV/K.", "In VASP's runs for the vibrations, the gap between the wave vectors of the ground state's edges is 1.72 eV before any shift."]}, "run_times": {"this_property": ["Our DFT code, r²SCAN single point, 8 runs (8 atoms): from 7 s (5×5×5 k-mesh) to 12 s (288 k-points) on 4 vCPUs, summing to 83 s.", "Our DFT code, r²SCAN DFPT permittivity and Born charges with their ground state (8 atoms, 5×5×5 k-mesh, 6×6×6 k-mesh for the field's response in a reduced basis): 3.0 min on 4 vCPUs (AMD EPYC).", "The learned potential PET-OMAD, relaxation, and quasi-harmonic phonons in supercells (8-atom unit cell): 2.7 min on 4 vCPUs (AMD EPYC).", "Our DFT code, r²SCAN single point with band energies, 8 runs (8 atoms, 75 k-points): from 7 s to 15 s (both of those: bands at 21 k-points) on 4 vCPUs, summing to 82 s.", "The learned potential PET-MAD, relaxation, and quasi-harmonic phonons in supercells (8-atom unit cell): 3.0 min on 4 vCPUs (AMD EPYC)."]}}